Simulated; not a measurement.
{"formula": "CdGeO3", "space_group": "R-3", "property": "surface energy and band edges", "of": {"face": "(0 0 0 1)", "termination": "Cd, with 3 O at 0.94 Å beneath it as cut"}, "method": {"name": "r²SCAN on a slab, with HSE06 for the band edges that are marked so", "program": "dft", "known_error": "In our tests on ten faces, ionisation energies were on average 0.4 eV off in HSE06 and 0.8 in r²SCAN, and up to 1.1 and 1.7 too low (MgO), and seven faces' affinities 0.3 and 0.4 eV off on average, and up to 0.9 and 1.2; the surface energy is untested."}, "notes": ["The cut breaks 26.5 Cd–O (2.47 Å) bonds per nm², for the two new faces together.", "The slab is bare and stoichiometric. A learned potential (PET-OMat) chose its cut and starting positions, from which r²SCAN relaxed it, with its middle held. A reconstruction may have been missed.", "The remaining notes are on the crystal's structure and ground state.", "The measured crystal that matches it was made under high pressure, and may be only metastable at normal pressure.", "A real form can lie above another if it is made at high pressure or temperature. DFT can also misrank two forms, as r²SCAN puts rutile above anatase, and hcp Co above bcc.", "The gap of an oxide of Zn, Cd, In or tetravalent Sn in r²SCAN is often half the real one."], "caution": "The crystal's structure or ground state is in some doubt; see the notes after the results.", "values": {"surface_energy_J_per_m2": 0.74, "ionisation_energy_eV": 5.79, "electron_affinity_eV": 3.47, "ionisation_energy_hse06_eV": 6.44, "electron_affinity_hse06_eV": 3.09, "gap_at_face_eV": 2.31, "tensile_surface_stress_averaged_over_directions_N_per_m": -0.8, "outer_atoms_move_out_from_slab_middle_A": {"Cd": -0.41}}, "structure": {"cell": {"a": 5.111, "c": 15.016}, "sites": [["Cd", "6c", 0, 0, 0.1336], ["Ge", "6c", 0, 0, 0.3405], ["O", "18f", 0.0103, 0.3933, 0.929]], "relaxed_in": "r²SCAN", "starting_structure": "a measured one from the Crystallography Open Database", "slab": {"atoms": 40, "thickness_A": 20.0, "surface_cell": {"a": 5.11, "b": 5.11, "gamma": 120.0}}}, "ground_state": {"method": "r²SCAN", "program": "dft", "energy_above_hull_meV_per_atom": 12, "magnetic_order": "none"}, "notes_on_the_results": {"notes": ["The remaining notes are on the crystal's structure and ground state.", "Another structure of this formula, one from the Materials Project in space group I4_1/a, lies 7 meV per atom below the crystal."]}, "run_times": {"this_property": ["The learned potential PET-OMat, first guess at the structure, which DFT may not use (10 atoms): 11 s on 4 vCPUs (AMD EPYC).", "The learned potential PET-OMat, screening and relaxations of candidate slabs, 3 runs (at most 128 atoms): from 34 s (1 face) to 7.8 min (14 faces) on 16 vCPUs (AMD EPYC), summing to 10 min.", "r²SCAN relaxation in a fixed cell (30 atoms, 16 k-points, cell with vacuum, 4 steps): 31 s on 4 vCPUs (Intel Xeon Platinum 8488C).", "r²SCAN relaxation in a fixed cell, 4 runs (cell with vacuum): from 10 s (40 atoms, 16 k-points, 2 steps) to 73 s (50 atoms, 12 k-points, 4 steps) on 16 vCPUs (Intel Xeon), summing to 2.4 min.", "r²SCAN relaxation in a fixed cell (30 atoms, 12 k-points, cell with vacuum, 7 steps): 4 s on one H100 GPU.", "r²SCAN single point, 9 runs: from 10 s (10 atoms, 112 k-points) to 50 s (30 atoms, 16 k-points, cell with vacuum) on 4 vCPUs, summing to 3.1 min.", "r²SCAN single point, 3 runs (16 k-points, cell with vacuum): from 21 s (30 atoms) to 24 s (50 atoms) on 16 vCPUs, summing to 66 s.", "r²SCAN single point with band energies, 3 runs (16 k-points, cell with vacuum): from 16 s (40 atoms, bands at 14 k-points) to 1.7 min (50 atoms, bands at 38 k-points) on 16 vCPUs (Intel Xeon), summing to 3.0 min.", "r²SCAN single point with band energies, 2 runs (10 atoms, bands at 1 k-point): 5 s (4×4×4 k-mesh) and 6 s (98 k-points) on 4 vCPUs (Intel Xeon).", "HSE06 single point with band energies (10 atoms, 98 k-points, bands at 2 k-points): 16 s on 16 vCPUs (Intel Xeon).", "HSE06 single point, 3 runs (30 atoms, 9 k-points, cell with vacuum): 58 to 75 s each on 16 vCPUs (Intel Xeon), summing to 3.4 min.", "Together these used 5.7 vCPU-hours and 4 s of an H100.", "These runs were for 3 cuts of its faces together."]}}